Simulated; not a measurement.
{"series": "Crystals of M2(CH2SiMe3)4(OSiMe3)2 (CH2SiMe3 is C[Si](C)(C)[CH2-]; OSiMe3 is C[Si](C)(C)[O-])", "what_changes": "the metal M, or the crystal's form", "about": "These values are gathered from the members' own records, and the series may have further members that aren't given here. A pair of members is compared in the methods that have both. The methods disagree on it if two put it in opposite orders, each by more than any stated margin, and it's otherwise too close to tell if one is within that margin. Signs are counted likewise. A percentage is null where the mean size is within the margin. Agreement between methods doesn't show that they're right.", "quantities": [{"quantity": "the static energy of sublimation, in kJ/mol", "methods_and_checks": ["Plane-wave PAW DFT in VASP 6.6.1, at 520 eV, without spin–orbit coupling. rev-vdW-DF2 relaxed the crystal, with its cell and in its starting symmetry unless a mode at Γ proved clearly unstable, and the free molecule. r²SCAN-D4, r²SCAN+rVV10 and, in all but the dearest crystals, PBE0-D4 are single points on those structures. The compound is taken to stay this crystal and to evaporate whole: melting, other crystal forms, the loss of a ligand and decomposition weren't calculated, so a value doesn't show that it can be sublimed. In a check against measurements, rev-vdW-DF2 met our marks for enthalpies and temperatures, but missed our mark for changes between like compounds. They're mostly halides, carbonyls, cyclopentadienyls and β-diketonates, with no amide or alkoxide. Some vibrations, single points and gases' shapes were redone after its first scores. On 69 measured crystals the enthalpy's mean error was 13% in rev-vdW-DF2, 13% in r²SCAN-D4, 19% in r²SCAN+rVV10 and 11% in PBE0-D4, with biases of +8%, +3%, +17% and +3%. Part of that is the measurements', as two of one compound differ by 13% on average, in the 39 that have several. In rev-vdW-DF2 the change between 92 like pairs was off by 14 kJ/mol (81% of its mean size), with the right sign in 40 of the 53 changes of 10 kJ/mol or more. On 29, the kelvins at which a measured pressure is reached were off by 8%, 12%, 8% and 12%, in that order of methods, and the pressures by a mean 1.0, 1.6, 1.0 and 1.7 powers of ten. For the 16 metal-organics, hypothetical packings included, log10 of the calculated pressure over the measured one averaged +1.2, +1.9, +0.1 and +2.4, and 9 M(acac)3's entropies of sublimation were 12 to 20% too high, which r²SCAN+rVV10's high enthalpies offset. Hypothetical packings were off by 24% in 25 enthalpies and 15% in 6 temperatures, in rev-vdW-DF2. The worst temperature, ZrBr4's, was off by -44%."], "members": [{"member": "Al2(CH2SiMe3)4(OSiMe3)2 in P-1, hypothetical, packed as its analogue in COD 2001514", "rev-vdW-DF2": 162.5, "r²SCAN-D4": 138.3, "r²SCAN+rVV10": 155.7, "PBE0-D4": 138.5}, {"member": "Ga2(CH2SiMe3)4(OSiMe3)2 in P-1, hypothetical, packed as its analogue in COD 2001514", "rev-vdW-DF2": 160.9, "r²SCAN-D4": 139.2, "r²SCAN+rVV10": 155.0, "PBE0-D4": 141.1}, {"member": "In2(CH2SiMe3)4(OSiMe3)2 in P-1, COD 2001514", "rev-vdW-DF2": 160.8, "r²SCAN-D4": 138.3, "r²SCAN+rVV10": 155.3, "PBE0-D4": 140.9}], "agreement": {"margin": 2.0, "all methods": {"on_each_member's_sign": {"agree": 3, "disagree": 0}, "on_each_pair's_order": {"agree": 0, "disagree": 0, "too_close_to_tell": 3}}, "r²SCAN-D4 against rev-vdW-DF2": {"on_each_member's_sign": {"agree": 3, "disagree": 0}, "on_each_pair's_order": {"agree": 0, "disagree": 0, "too_close_to_tell": 3}, "mean_difference": -22.8, "mean_absolute_difference_as_percent_of_the_mean_size": 14.1, "mean_absolute_difference_in_changes_between_members_as_percent_of_their_mean_size": null}, "r²SCAN+rVV10 against rev-vdW-DF2": {"on_each_member's_sign": {"agree": 3, "disagree": 0}, "on_each_pair's_order": {"agree": 0, "disagree": 0, "too_close_to_tell": 3}, "mean_difference": -6.07, "mean_absolute_difference_as_percent_of_the_mean_size": 3.8, "mean_absolute_difference_in_changes_between_members_as_percent_of_their_mean_size": null}, "PBE0-D4 against rev-vdW-DF2": {"on_each_member's_sign": {"agree": 3, "disagree": 0}, "on_each_pair's_order": {"agree": 0, "disagree": 0, "too_close_to_tell": 3}, "mean_difference": -21.2, "mean_absolute_difference_as_percent_of_the_mean_size": 13.2, "mean_absolute_difference_in_changes_between_members_as_percent_of_their_mean_size": null}}}]}